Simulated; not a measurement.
{"material": "amorphous Hf₆₇La₃₃ oxynitride with 36% N", "family": "amorphous high-κ oxides", "design": {"base": "Hf", "second": "La", "second_percent": 33, "third": null, "third_percent": 0, "fourth": null, "fourth_percent": 0, "nitrogen": 36}, "nominal_atomic_percent": {"Hf": 26.22, "La": 12.92, "N": 21.91, "O": 38.95}, "method": "The learned potential PET-MAD-S 1.6 cooled 6 melts of about 99 atoms (starting temperature 4300 to 4500 K) at 96 to 99 K/ps, with its pressure corrected to DFT's, to 45% of their starting temperature, and then to 300 K in a few ps. r²SCAN+rVV10 then relaxed each glass's atoms and volume at 0 K. Springs kept the hot anions from pairing. So fast a quench leaves more disorder than a real glass has, and the composition may really crystallise or unmix. VASP then calculated the cells in r²SCAN+rVV10 at one k-point, without spin. A cell counts as relaxed if no force is over 0.15 eV/Å. A learned potential proposes how the ions follow a strain or a field, and directions in which it slides are pinned. That can leave one cell's modulus a fifth too high. The moduli are Voigt's averages, an upper bound. Neighbours are counted within 1.32 times the cation's usual distance to its three nearest anions, and their means are over the cations. The mean bond length averages each kind of bond's median. The formation energy is from the elements' crystals and molecules, whose runs had their own cutoff and k-meshes, with no correction. The electrons' responses are plain r²SCAN's. The spectrum is of independent electrons on a finer mesh, with the empty bands raised by HSE06's shift. Tauc's line is fitted where α is 30,000 to 200,000 per cm, and no gap is given where it ends well below the cells' lowest transitions. The index is at 633 nm, from ε∞ in a finite field, with that spectrum's dispersion.", "check_against_measurements": {"summary": "Against measurements on dense films and bulk glasses of oxides and oxynitrides, this method's mean error, and its root-mean-square error in a change, were: density 1% low and 5% (45 cases); Young's modulus 18% low and 21% (29 cases); index 1% high and 3% (34 cases); dielectric constant κ 3% low and 37% (76 cases); Tauc gap 13% low and 23% (31 cases, and 1 with no value). Over amorphous materials of all sorts, they were 1% high and 2% for 50 bond lengths, and 1% high and 13% for 53 coordination numbers. No formation energy or thermal conductivity was compared.", "properties": {"density": {"bar": "met", "least_change_taken_as_resolved": "12%"}, "Young's modulus": {"bar": "missed, with an error in a change of 21% (23% among films), against a bar of 11% and 64% for predicting no change", "least_change_taken_as_resolved": "26%"}, "refractive index": {"bar": "missed, with an error in a change of 4.1% among films, against a bar of 3.5% and 19% for predicting no change", "least_change_taken_as_resolved": "7%"}, "dielectric constant κ": {"bar": "missed, with an error in a change of 37% (45% among films), against a bar of 15% and 90% for predicting no change", "least_change_taken_as_resolved": "57%"}, "Tauc gap": {"bar": "missed, with an error in a change of 23%, against a bar of 9% and 39% for predicting no change", "least_change_taken_as_resolved": "26%"}, "mean bond length": {"bar": "missed, with an error in a change of 2.7% among films, against a bar of 2% and 22% for predicting no change", "least_change_taken_as_resolved": "4%"}, "mean coordination number": {"bar": "missed, with an error in a change of 13% (15% among films), against a bar of 10% and 69% for predicting no change", "least_change_taken_as_resolved": "17%"}}}, "known_limit": "In the comparison with measurements, five of nine films with much La or Zr had a calculated κ of 1.6 to 1.8 times the measured one, though two of LaLuO₃ had a third too little. So a rise in κ that comes from adding either may not be real.", "density_g_per_cm3": {"mean": 8.512, "standard_error": 0.112, "cells": 6}, "youngs_modulus_gpa": {"mean": 121.565, "standard_error": 2.716, "cells": 6}, "refractive_index": {"mean": 2.336, "standard_error": 0.024, "cells": 4}, "static_dielectric_constant": {"mean": 24.488, "standard_error": 0.779, "cells": 4}, "tauc_gap_ev": {"mean": 3.411, "standard_error": 0.045, "cells": 4}, "mean_coordination": {"mean": 6.009, "standard_error": 0.072, "cells": 6}, "mean_bond_length_angstrom": {"mean": 2.257, "standard_error": 0.004, "cells": 6}, "formation_energy_ev_per_atom": {"mean": -2.971, "standard_error": 0.014, "cells": 6}, "reuss_lower_bound_on_youngs_modulus_gpa": 109.339, "neighbours": {"Hf": {"N": {"number": 2.526, "median_distance_angstrom": 2.127}, "O": {"number": 3.167, "median_distance_angstrom": 2.108}}, "La": {"N": {"number": 1.842, "median_distance_angstrom": 2.538}, "O": {"number": 4.816, "median_distance_angstrom": 2.492}}, "N": {"Hf": {"number": 3.031, "median_distance_angstrom": 2.127}, "La": {"number": 1.077, "median_distance_angstrom": 2.538}}, "O": {"Hf": {"number": 2.139, "median_distance_angstrom": 2.108}, "La": {"number": 1.584, "median_distance_angstrom": 2.492}}}, "spectrum": {"note": "Near and below the gap it includes the defect states that so fast a quench leaves.", "photon_energy_ev": [2.4, 2.9, 3.4, 3.9, 4.4, 4.9, 5.4, 5.9, 6.4], "epsilon_2": [0.0, 0.0, 0.013, 0.472, 1.647, 2.819, 3.845, 4.682, 4.965]}, "notes_on_the_results": {"remarks": ["HSE06's highest filled and lowest empty levels at Γ, which may be a defect's, lie 3.45, 3.47, 3.38, 3.42 eV apart in the cells. It puts the six levels on each side of the gap 0.82 eV further apart, on average, than r²SCAN does.", "Tauc's line is fitted to the cells' mean r²SCAN spectrum of independent electrons, raised by that much, where α is 30,000 to 200,000 cm⁻¹. α first reaches 10,000 cm⁻¹ at 3.65 eV and 100,000 cm⁻¹ at 4.25 eV.", "The cells' own indices are 2.347, 2.364, 2.263, 2.368, and those cells' mean density is 8.479 g/cm³."]}, "run_times": ["melt and quench on the learned potential PET-MAD-S 1.6 (with VASP's single points, to correct its pressure), 6 runs (97 to 102 atoms): 4,824 to 8,253 s each on 4 vCPUs (AMD EPYC, Intel Xeon).", "r²SCAN+rVV10 relaxation in VASP, 6 runs (97 to 102 atoms): 701 to 2,723 s each on 16 vCPUs (AMD EPYC).", "r²SCAN response to a field in VASP, 4 runs (97 to 102 atoms): 2,261 to 4,122 s each on 16 vCPUs (AMD EPYC, Intel Xeon).", "r²SCAN+rVV10 force constants in VASP, 4 runs (97 to 102 atoms): 931 to 3,068 s each on 16 vCPUs (AMD EPYC).", "r²SCAN+rVV10 elastic constants in VASP, 6 runs (97 to 102 atoms): 1,279 to 4,248 s each on 16 vCPUs (AMD EPYC, Intel Xeon).", "HSE06 levels in VASP, 4 runs (97 to 102 atoms): 360 to 654 s each on 16 vCPUs (AMD EPYC).", "r²SCAN optical spectrum in VASP, 4 runs (97 to 102 atoms): 1,147 to 1,685 s each on 16 vCPUs (AMD EPYC)."]}